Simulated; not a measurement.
{"film": "amorphous In–Ga–Zn oxide (In:Ga:Zn = 3:2:1)", "defect": "an oxygen vacancy", "method": "Plane-wave PAW DFT in VASP 6.6.1, with the potentials In_d, Ga_d_GW, Zn, O and H, at 450 eV, in a periodic amorphous cell of about 72 metal atoms, made self-consistent at the one k-point (¼, ¼, ¼). Each run begins with a rough one in PBEsol, which in a charged cell gives a BRMIX warning, as it starts from neutral atoms. Every run is a single point at a structure that r²SCAN relaxed in our DFT code, in a cell that a learned potential had quenched. A defect's structure is a minimum from a search about one site. It needn't be the lowest there, nor its charge the stable one. The cell has one defect for about 100 O, and a uniform background cancels any charge. Its O are matched to the perfect film's by the least movement, which also names any vacant site, and a distance from the defect is from the nearest of that site and its H. The O K edge is the absorption of X-rays by one O's 1s electron, in the dipole approximation, as the mean of three polarisations. The cell is made self-consistent, without spin, with a whole 1s electron or half of one taken from that O and from the cell, in the meta-GGA r²SCAN or LAK. With that density held, the empty levels are found at four special k-points. A line's energy is its level, plus the cost in total energy of the whole hole in the same functional, plus one constant for each method, which puts crystalline ZnO's highest peak at 537.6 eV, the median of seven published spectra, which span 1.1 eV. Lines are Gaussians, 1 eV wide at half height, and there are no vibrations or excitations of a second electron. Everything is for 528 to 548 eV. The edge is where the cross-section first reaches 0.25 Mb, the mean energy is weighted by it, and a peak is a maximum that stands out by 3% of the highest. An initial-state shift is the depth of r²SCAN's 1s level with no hole, less the mean in the perfect cell. For that, the levels of the half of the atoms that lie furthest from the defect are aligned with the perfect cell's. The O is the hydroxyl's, or at a vacancy the one within 4 Å whose level the vacancy changes most, up or down. It's compared with the O at the same site of the perfect film. A film's spectrum would be the mean over all its O. In, Ga and Zn count as bonded to O within 2.65, 2.35 and 2.5 Å, and to H within 2.45, 2.2 and 2.25, and H to O within 1.3.", "film's_making": "The film is modelled by 8 cubic, periodic and stoichiometric cells of 174 atoms, with no surface and no hydrogen of their own. A learned potential cooled each from a melt, at 10 K/ps from 1,900 to 700 K, at no pressure. r²SCAN relaxed the cells to zero pressure, though a cube keeps a shear stress of about 1 GPa, and aged them: it put a vacancy (neutral, and +2) or a proton at each O, or a hydride beside each metal atom, relaxed, undid that and relaxed again, and kept any form that was over 0.04 eV lower with no O–O or metal–metal bond. A wider search can still find lower ones. A sputtered or ALD film isn't made so, and its structure may differ.", "known_errors": "At three sites in r²SCAN with a whole hole, a 3×3×3 mesh in place of the four k-points changed the cross-section by 1% on average, and moved the edge and peaks by at most 0.1 eV, though a faint peak can come or go. No larger cell was tried, and no second code has repeated a spectrum.", "lab_check": "Six measured peaks of crystalline β-Ga₂O₃, In₂O₃ and Mg(OH)₂ were compared with our nearest ones. On the scale that we had fixed beforehand, from the highest peaks of ZnO and MgO, r²SCAN's with a whole hole were 1.0 eV off on average, or 30% of the peaks' spacing, which misses our bar of 15%. That matched different peaks of MgO, so after seeing the spectra we set the scale here on ZnO alone. On it the miss is 0.5 eV (15%) with a whole hole in either functional, which is no fresh test. Half a hole does as well on the oxides, but gives no separate first peak in the hydroxide. The heights weren't checked, and we found no measured spectrum of a film like these or of a defect.", "series": "O K edges: oxygen vacancies in amorphous In–Ga–Zn oxide (In:Ga:Zn = 3:2:1)", "cell": {"name": "cell 4, site 78", "atoms_with_no_defect": "In36 Ga24 Zn12 O102", "side_Å": 13.03, "film's_density_g/cm³": 6.15}, "charge": "0", "metals_about_the_vacant_site_in_the_perfect_film": "InGa2Zn", "atoms_within_4_Å_of_the_defect_or_described_below,_by_their_numbers_in_this_cell,_xyz_in_Å": "the vacant site: 0.00 0.00 0.00; In 27: 0.52 -0.39 -1.43; Ga 53: 1.30 0.48 0.88; O 83: 0.22 2.14 0.93; Ga 51: -0.81 2.44 -0.65; O 148: 0.56 1.75 -1.96; O 97: -1.37 -1.23 -1.98; O 125: -2.30 1.37 -0.50; O 72: 0.92 -0.03 2.64; O 134: 0.93 -2.62 -1.16; O 157: 2.57 -1.37 0.90; Zn 62: -0.48 -1.36 2.69; Ga 55: 1.44 -2.81 0.63; O 86: 2.95 1.39 0.44; Zn 64: -2.73 0.09 -1.87; O 76: 2.62 -0.44 -2.07; O 112: 0.10 -2.96 1.86; Ga 44: -0.79 -2.96 -1.79; O 77: -2.27 -0.79 2.66; Zn 66: -0.75 2.52 2.60; In 30: 2.73 2.19 -1.57", "about_this_form": ["This form is a minimum in r²SCAN, but not in HSE06. Relaxing it in HSE06 in our DFT code led to another structure, with a move of 0.6 Å. All values here, HSE06's included, are at r²SCAN's structure.", "In r²SCAN this form's highest filled level lies 0.3 to 0.7 eV under the conduction edge. "], "O": "atom 83", "is": "the most changed O within 4 Å", "neighbours_(and_how_many_O_each_metal_has)": "Ga at 1.91 Å (5 O), Zn at 1.97 Å (4 O), Ga at 1.98 Å (4 O), In at 2.23 Å (6 O)", "from_the_defect_Å": 2.34, "in_the_perfect_film": "Ga at 1.85 Å (5 O), Ga at 2.04 Å (5 O), Zn at 2.05 Å (5 O), In at 2.15 Å (6 O)", "moved_from_there_Å": 0.38, "initial-state_shift_in_r²SCAN_eV": 0.4, "of_which_the_change_from_the_perfect_film_eV": 0.33, "absorption_in_the_perfect_film": {"cross-section_in_Mb_at_every_0.5_eV_from_528_eV": {"r²SCAN, whole hole": "0.00 0.00 0.00 0.00 0.00 0.00 0.01 0.03 0.09 0.20 0.35 0.52 0.75 1.01 1.19 1.09 0.74 0.60 0.72 0.87 0.86 0.83 0.88 0.95 1.01 0.93 0.72 0.51 0.41 0.39 0.36 0.37 0.38 0.34 0.30 0.29 0.28 0.28 0.28 0.26 0.25", "r²SCAN, half a hole": "0.00 0.00 0.00 0.00 0.00 0.01 0.03 0.07 0.13 0.20 0.28 0.41 0.60 0.89 1.20 1.08 0.74 0.70 0.86 0.94 0.90 0.91 1.02 1.14 1.28 1.24 1.01 0.77 0.63 0.53 0.50 0.52 0.49 0.42 0.38 0.36 0.35 0.34 0.32 0.30 0.29", "LAK, whole hole": "0.00 0.00 0.00 0.00 0.00 0.00 0.01 0.04 0.10 0.21 0.36 0.51 0.73 0.96 1.14 1.07 0.73 0.57 0.67 0.82 0.83 0.79 0.84 0.91 0.97 0.91 0.71 0.51 0.40 0.37 0.35 0.37 0.38 0.35 0.31 0.29 0.28 0.28 0.27 0.25 0.25"}, "peaks_in_eV_(and_Mb)": {"r²SCAN, whole hole": "535.1 (1.20), 537.7 (0.88), 540.0 (1.01)", "r²SCAN, half a hole": "535.1 (1.23), 537.5 (0.94), 540.2 (1.29)", "LAK, whole hole": "535.1 (1.16), 537.7 (0.84), 540.1 (0.97)"}, "edge_eV": {"r²SCAN, whole hole": 532.67, "r²SCAN, half a hole": 532.84, "LAK, whole hole": 532.64}, "mean_energy_eV": {"r²SCAN, whole hole": 538.82, "r²SCAN, half a hole": 539.26, "LAK, whole hole": 538.84}}, "absorption_with_the_defect": {"cross-section_in_Mb_at_every_0.5_eV_from_528_eV": {"r²SCAN, whole hole": "0.00 0.00 0.00 0.00 0.00 0.01 0.04 0.09 0.17 0.27 0.43 0.63 0.87 1.10 1.20 0.89 0.66 0.67 0.70 0.74 0.75 0.71 0.70 0.76 0.84 0.82 0.74 0.61 0.50 0.46 0.41 0.37 0.34 0.31 0.29 0.28 0.29 0.33 0.36 0.35 0.34", "r²SCAN, half a hole": "0.00 0.00 0.00 0.00 0.01 0.04 0.09 0.13 0.19 0.28 0.39 0.57 0.80 1.09 1.28 1.00 0.72 0.73 0.82 0.84 0.84 0.82 0.85 0.95 1.00 1.03 1.00 0.86 0.71 0.60 0.52 0.46 0.40 0.37 0.34 0.33 0.36 0.41 0.43 0.42 0.39", "LAK, whole hole": "0.00 0.00 0.00 0.00 0.00 0.01 0.04 0.10 0.18 0.29 0.44 0.63 0.86 1.12 1.16 0.80 0.62 0.64 0.69 0.73 0.71 0.66 0.66 0.72 0.80 0.78 0.71 0.58 0.48 0.44 0.40 0.38 0.35 0.32 0.28 0.27 0.29 0.33 0.36 0.34 0.33"}, "peaks_in_eV_(and_Mb)": {"r²SCAN, whole hole": "534.9 (1.22), 537.8 (0.75), 540.1 (0.84)", "r²SCAN, half a hole": "534.9 (1.28), 540.6 (1.03)", "LAK, whole hole": "534.8 (1.20), 537.6 (0.73), 540.1 (0.80)"}, "edge_eV": {"r²SCAN, whole hole": 532.4, "r²SCAN, half a hole": 532.36, "LAK, whole hole": 532.34}, "mean_energy_eV": {"r²SCAN, whole hole": 538.81, "r²SCAN, half a hole": 539.08, "LAK, whole hole": 538.79}}, "change_from_the_perfect_film_eV": {"edge": {"r²SCAN, whole hole": -0.27, "r²SCAN, half a hole": -0.48, "LAK, whole hole": -0.3}, "mean energy": {"r²SCAN, whole hole": -0.01, "r²SCAN, half a hole": -0.17, "LAK, whole hole": -0.05}}, "run_times": ["r²SCAN ground state, with core levels and field gradients, in VASP, 2 runs (173 to 174 atoms): 548 to 564 s each on 16 vCPUs (AMD EPYC).", "r²SCAN single point with a core hole, and its absorption at that density, in VASP, 2 runs (173 to 174 atoms): 1,498 to 2,824 s each on 16 vCPUs (AMD EPYC).", "r²SCAN single point with half a core hole, and its absorption at that density, in VASP, 2 runs (173 to 174 atoms): 1,515 to 2,199 s each on 16 vCPUs (AMD EPYC).", "LAK single point with a core hole, and its absorption at that density, in VASP, 2 runs (173 to 174 atoms): 2,567 to 3,374 s each on 16 vCPUs (AMD EPYC).", "LAK ground state, with core levels and field gradients, in VASP, 2 runs (173 to 174 atoms): 793 to 978 s each on 16 vCPUs (AMD EPYC)."]}